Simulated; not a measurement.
{"material": "amorphous Al₄₅Mg₂₉Hf₁₄Si₁₂ oxide", "family": "amorphous high-κ oxides", "design": {"base": "Al", "second": "Hf", "second_percent": 14, "third": "Si", "third_percent": 12, "fourth": "Mg", "fourth_percent": 29, "nitrogen": 0}, "nominal_atomic_percent": {"Al": 18.11, "Hf": 5.63, "Mg": 11.67, "O": 59.76, "Si": 4.83}, "method": "One cell of this glass, which learned potentials quenched from the melt and DFT then relaxed. One cell's values scatter about the glass's. Springs kept the hot anions from pairing. So fast a quench leaves more disorder than a real glass has, and the composition may really crystallise or unmix. VASP then calculated the cells in r²SCAN+rVV10 at one k-point, without spin. A cell counts as relaxed if no force is over 0.15 eV/Å. A learned potential proposes how the ions follow a strain or a field, and directions in which it slides are pinned. That can leave one cell's modulus a fifth too high. The moduli are Voigt's averages, an upper bound. Neighbours are counted within 1.32 times the cation's usual distance to its three nearest anions, and their means are over the cations. The mean bond length averages each kind of bond's median. The formation energy is from the elements' crystals and molecules, whose runs had their own cutoff and k-meshes, with no correction. The electrons' responses are plain r²SCAN's. The spectrum is of independent electrons on a finer mesh, with the empty bands raised by HSE06's shift. Tauc's line is fitted where α is 30,000 to 200,000 per cm, and no gap is given where it ends well below the cells' lowest transitions. The index is at 633 nm, from ε∞ in a finite field, with that spectrum's dispersion.", "check_against_measurements": {"summary": "Against measurements on dense films and bulk glasses of oxides and oxynitrides, this method's mean error, and its root-mean-square error in a change, were: density 1% low and 5% (45 cases); Young's modulus 18% low and 21% (29 cases); index 1% high and 3% (34 cases); dielectric constant κ 3% low and 37% (76 cases); Tauc gap 13% low and 23% (31 cases, and 1 with no value). Over amorphous materials of all sorts, they were 1% high and 2% for 50 bond lengths, and 1% high and 13% for 53 coordination numbers. No formation energy or thermal conductivity was compared.", "properties": {"density": {"bar": "met", "least_change_taken_as_resolved": "12%"}, "Young's modulus": {"bar": "missed, with an error in a change of 21% (23% among films), against a bar of 11% and 64% for predicting no change", "least_change_taken_as_resolved": "26%"}, "refractive index": {"bar": "missed, with an error in a change of 4.1% among films, against a bar of 3.5% and 19% for predicting no change", "least_change_taken_as_resolved": "7%"}, "dielectric constant κ": {"bar": "missed, with an error in a change of 37% (45% among films), against a bar of 15% and 90% for predicting no change", "least_change_taken_as_resolved": "57%"}, "Tauc gap": {"bar": "missed, with an error in a change of 23%, against a bar of 9% and 39% for predicting no change", "least_change_taken_as_resolved": "26%"}, "mean bond length": {"bar": "missed, with an error in a change of 2.7% among films, against a bar of 2% and 22% for predicting no change", "least_change_taken_as_resolved": "4%"}, "mean coordination number": {"bar": "missed, with an error in a change of 13% (15% among films), against a bar of 10% and 69% for predicting no change", "least_change_taken_as_resolved": "17%"}}}, "atoms_in_the_cell": {"Al": 18, "Hf": 5, "Mg": 12, "O": 59, "Si": 5}, "density_g_per_cm3": 3.981, "youngs_modulus_gpa": 135.826, "mean_coordination": 4.675, "mean_bond_length_angstrom": 1.897, "formation_energy_ev_per_atom": -3.196, "bulk_modulus_gpa": 107.942, "shear_modulus_gpa": 52.635, "failures": [], "structure_from_the_learned_potential": {"cubic_cell_side_angstrom": 10.49, "positions_angstrom": {"Al": [[8.811, 5.919, 9.168], [9.135, 8.713, 0.223], [7.507, 1.819, 4.037], [8.001, 1.774, 7.053], [4.07, 4.8, 3.493], [5.724, 10.123, 5.528], [7.184, 0.512, 9.949], [1.326, 7.868, 2.029], [7.895, 3.471, 0.616], [5.21, 4.547, 0.725], [5.22, 8.878, 8.387], [6.725, 4.498, 8.32], [4.369, 5.826, 8.414], [1.923, 3.703, 9.508], [9.166, 9.802, 7.927], [2.242, 1.245, 0.842], [1.007, 5.407, 4.24], [0.767, 1.859, 7.211]], "Hf": [[10.346, 4.637, 7.138], [4.158, 1.542, 8.509], [1.554, 9.792, 8.657], [0.138, 2.525, 4.54], [5.499, 2.748, 5.909]], "Mg": [[9.188, 7.24, 2.816], [8.051, 5.098, 4.808], [4.962, 2.36, 2.432], [6.44, 7.623, 0.107], [3.624, 8.704, 0.141], [2.896, 0.202, 5.805], [2.885, 4.574, 6.359], [1.578, 6.364, 9.814], [6.621, 9.711, 2.485], [9.279, 1.114, 1.485], [5.571, 6.891, 5.835], [0.705, 9.393, 4.573]], "O": [[10.203, 8.307, 1.493], [3.339, 1.013, 2.214], [4.205, 10.1, 4.367], [8.128, 10.035, 0.874], [7.134, 7.884, 2.197], [2.704, 5.083, 8.72], [7.168, 3.388, 4.777], [2.737, 5.277, 4.483], [6.356, 3.43, 1.414], [9.156, 1.62, 3.473], [0.593, 3.125, 8.493], [6.442, 9.336, 9.555], [4.601, 9.251, 1.819], [10.065, 9.218, 9.316], [5.626, 1.35, 9.715], [5.354, 6.091, 3.77], [10.488, 5.766, 8.862], [1.975, 8.794, 6.027], [1.288, 4.448, 0.482], [7.928, 5.667, 2.942], [3.931, 4.161, 1.864], [2.88, 2.296, 10.014], [9.552, 2.416, 6.455], [4.759, 7.381, 9.286], [9.446, 8.558, 4.314], [0.692, 1.956, 1.324], [5.478, 8.761, 6.668], [8.514, 8.804, 6.74], [1.165, 0.867, 4.909], [2.296, 0.988, 7.602], [0.661, 6.706, 3.182], [3.58, 6.608, 6.779], [6.357, 1.093, 2.986], [2.102, 9.208, 2.99], [8.215, 1.876, 0.069], [7.058, 1.075, 5.667], [4.497, 3.257, 4.291], [6.933, 9.294, 4.517], [1.831, 7.804, 8.357], [9.986, 4.668, 5.005], [6.81, 2.931, 7.553], [0.954, 3.805, 3.118], [8.026, 0.566, 8.295], [7.78, 4.646, 9.801], [1.923, 10.207, 0.071], [7.512, 6.903, 5.298], [5.215, 4.593, 9.468], [4.741, 0.885, 6.494], [5.78, 6.128, 1.203], [1.36, 3.283, 6.118], [8.296, 7.308, 10.043], [4.077, 3.229, 7.257], [3.782, 9.859, 8.798], [2.338, 7.396, 0.734], [1.089, 6.168, 6.29], [5.733, 5.494, 7.224], [9.37, 3.827, 1.486], [8.426, 5.167, 7.5], [0.094, 0.203, 7.437]], "Si": [[6.538, 6.42, 2.627], [8.121, 8.393, 5.242], [3.583, 9.972, 2.857], [0.444, 3.6, 1.559], [2.126, 7.362, 6.798]]}}, "structure_relaxed_by_dft": {"cubic_cell_side_angstrom": 10.473, "positions_angstrom": {"Al": [[8.793, 5.908, 9.148], [9.125, 8.7, 0.227], [7.491, 1.815, 4.026], [7.987, 1.765, 7.041], [4.049, 4.789, 3.476], [5.708, 10.105, 5.517], [7.17, 0.518, 9.941], [1.333, 7.855, 2.031], [7.886, 3.477, 0.625], [5.196, 4.538, 0.716], [5.217, 8.854, 8.366], [6.716, 4.479, 8.302], [4.36, 5.798, 8.381], [1.918, 3.698, 9.486], [9.152, 9.785, 7.926], [2.24, 1.248, 0.834], [1.002, 5.41, 4.254], [0.765, 1.851, 7.189]], "Hf": [[10.333, 4.626, 7.133], [4.161, 1.536, 8.504], [1.556, 9.772, 8.635], [0.131, 2.529, 4.532], [5.491, 2.744, 5.903]], "Mg": [[9.177, 7.232, 2.815], [8.039, 5.091, 4.81], [4.952, 2.358, 2.418], [6.431, 7.609, 0.101], [3.621, 8.697, 0.138], [2.893, 0.214, 5.801], [2.887, 4.549, 6.334], [1.575, 6.357, 9.803], [6.604, 9.696, 2.478], [9.27, 1.109, 1.484], [5.544, 6.867, 5.813], [0.702, 9.391, 4.577]], "O": [[10.198, 8.306, 1.496], [3.334, 1.016, 2.208], [4.198, 10.096, 4.363], [8.117, 10.02, 0.872], [7.132, 7.872, 2.193], [2.691, 5.072, 8.688], [7.163, 3.38, 4.779], [2.73, 5.267, 4.478], [6.349, 3.439, 1.423], [9.141, 1.612, 3.466], [0.586, 3.113, 8.479], [6.434, 9.319, 9.535], [4.595, 9.233, 1.819], [10.061, 9.201, 9.307], [5.605, 1.342, 9.746], [5.341, 6.071, 3.758], [0.0, 5.763, 8.842], [1.978, 8.792, 6.028], [1.293, 4.456, 0.475], [7.923, 5.652, 2.94], [3.914, 4.149, 1.85], [2.876, 2.297, 9.996], [9.533, 2.408, 6.439], [4.762, 7.35, 9.251], [9.432, 8.547, 4.313], [0.692, 1.965, 1.319], [5.466, 8.737, 6.646], [8.492, 8.796, 6.737], [1.168, 0.876, 4.913], [2.296, 0.992, 7.593], [0.659, 6.698, 3.181], [3.579, 6.591, 6.759], [6.334, 1.093, 2.981], [2.096, 9.2, 2.992], [8.207, 1.883, 0.078], [7.039, 1.072, 5.657], [4.485, 3.253, 4.282], [6.921, 9.29, 4.502], [1.837, 7.783, 8.348], [9.968, 4.66, 5.003], [6.785, 2.901, 7.56], [0.949, 3.81, 3.119], [8.02, 0.57, 8.294], [7.759, 4.644, 9.788], [1.934, 10.19, 0.07], [7.487, 6.895, 5.284], [5.202, 4.575, 9.444], [4.74, 0.878, 6.497], [5.77, 6.117, 1.193], [1.354, 3.286, 6.112], [8.29, 7.293, 10.038], [4.059, 3.215, 7.241], [3.782, 9.84, 8.773], [2.348, 7.38, 0.737], [1.081, 6.165, 6.27], [5.716, 5.44, 7.177], [9.36, 3.854, 1.482], [8.403, 5.148, 7.489], [0.094, 0.199, 7.421]], "Si": [[6.53, 6.405, 2.62], [8.1, 8.386, 5.236], [3.576, 9.961, 2.854], [0.449, 3.611, 1.558], [2.127, 7.351, 6.786]]}}, "run_times": ["melt and quench on the learned potential PET-MAD-S 1.6 (with VASP's single points, to correct its pressure), 6 runs (97 to 102 atoms): 6,271 to 9,465 s each on 4 vCPUs (AMD EPYC).", "r²SCAN+rVV10 relaxation in VASP, 6 runs (97 to 102 atoms): 252 to 492 s each on 16 vCPUs (AMD EPYC, Intel Xeon).", "r²SCAN response to a field in VASP, 4 runs (97 to 102 atoms): 477 to 1,339 s each on 16 vCPUs (AMD EPYC, Intel Xeon).", "r²SCAN+rVV10 force constants in VASP, 4 runs (97 to 102 atoms): 557 to 876 s each on 16 vCPUs (AMD EPYC).", "r²SCAN+rVV10 elastic constants in VASP, 6 runs (97 to 102 atoms): 644 to 1,357 s each on 16 vCPUs (AMD EPYC, Intel Xeon).", "HSE06 levels in VASP, 4 runs (97 to 102 atoms): 94 to 210 s each on 16 vCPUs (AMD EPYC, Intel Xeon).", "r²SCAN optical spectrum in VASP, 4 runs (97 to 102 atoms): 314 to 1,259 s each on 16 vCPUs (AMD EPYC, Intel Xeon)."]}